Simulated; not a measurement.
{"formula": "NdAu3Al7", "space_group": "R-3c", "property": "surface energy and work function", "of": {"face": "(1 0 -1 1)", "termination": "half a plane of AuAl, with Al at 0.54 Å, Al at 0.69 Å, AuAl at 1.20 Å and Nd at 1.67 Å beneath it as cut"}, "method": {"name": "r²SCAN on a slab", "program": "our DFT code", "known_error": "In our r²SCAN tests, work functions were 0.2 eV too low on average and up to 0.7 (37 faces of 16 crystals), and five elements' mean surface energies within 21% of measurement; compounds' are untested."}, "notes": ["The surface stress is rough: in our test on one face of a metal, it went from 0.8 to 1.9 N/m with the mesh and the thickness.", "The cut leaves half of one plane on each side, and a face that ends in a whole plane can have very different values.", "The cut breaks 13.3 Al–Al (2.80 to 2.90 Å), 13.3 Au–Al (2.58 to 2.67 Å), 10.0 Nd–Al (3.31 to 3.39 Å) and 5.0 Nd–Au (3.26 Å) bonds per nm², for the two new faces together.", "The slab is bare and stoichiometric. A learned potential (PET-OMat) chose its cut and starting positions, from which r²SCAN relaxed it. A reconstruction may have been missed, and no other thickness was tried.", "The values leave out spin–orbit coupling.", "The remaining notes are on the crystal's structure and ground state.", "Nd is calculated as trivalent, with its 4f electrons held in the core, so their moment and levels are left out. Its PAW file is pslibrary's, regenerated with an added f projector that was set by agreement with VASP.", "The ground state's values with spin–orbit coupling are our DFT code's without it, plus the changes that VASP finds in r²SCAN, since our DFT code can't add it with our PAW files that hold 4f electrons in the core."], "caution": "Some of these results are doubtful; see the notes after them.", "structure": {"cell": {"a": 8.111, "c": 21.089}, "sites": [["Nd", "6b", 0, 0, 0], ["Au", "18e", 0.3225, 0, 0.25], ["Al", "6a", 0, 0, 0.25], ["Al", "36f", 0.0099, 0.2041, 0.1371]], "relaxed_in": "r²SCAN", "starting_structure": "a measured one from the Crystallography Open Database", "slab": {"atoms": 88, "thickness_A": 13.3, "surface_cell": {"a": 8.11, "b": 14.82, "gamma": 90.0}}}, "values": {"surface_energy_J_per_m2": 1.41, "work_function_eV": 4.08, "tensile_surface_stress_averaged_over_directions_N_per_m": -0.1, "outer_atoms_move_out_from_slab_middle_A": {"Al": -0.26, "Au": -0.21}}, "ground_state": {"method": "r²SCAN", "program": "our DFT code", "energy_above_hull_meV_per_atom": 14, "magnetic_order_without_4f_moments": "none"}, "notes_on_the_results": {"notes": ["Relaxing forms new Al–Al bonds of 2.73 Å in place of severed ones.", "It moves Al atoms by up to 1.1 Å, so the values are of a face that has rearranged, and may no longer end as it was cut.", "Another cut of this face gives 1.32 J/m², as the mean of its two sides.", "Another cut of this face gives 1.36 J/m², as the mean of its two sides."]}, "run_times": {"this_property": ["The learned potential PET-OMat, first guess at the structure, which DFT may not use (22 atoms): 8 s on 4 vCPUs (AMD EPYC).", "The learned potential PET-OMat, screening and relaxations of candidate slabs, 4 runs (at most 112 atoms): from 1.7 min (1 face) to 6.4 min (14 faces) on 16 vCPUs (AMD EPYC), summing to 13 min.", "Our DFT code, r²SCAN relaxation in a fixed cell, 8 runs (cell with vacuum): from 37 s (44 atoms, 25 k-points, 6 steps) to 6.2 min (88 atoms, 15 k-points, 10 steps) on 16 vCPUs (AMD EPYC), summing to 22 min.", "Our DFT code, r²SCAN single point, 14 runs: from 34 s (22 atoms, 490 k-points) to 4.5 min (88 atoms, 28 k-points, cell with vacuum) on 16 vCPUs (AMD EPYC), summing to 28 min.", "Together these used 17 vCPU-hours.", "These runs were for 8 cuts of its faces together."]}}